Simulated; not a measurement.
{"formula": "Ca2Pd4ZnSb3", "space_group": "P-4m2", "property": "orbital make-up of the electronic states", "method": {"name": "r²SCAN, with Löwdin's projections of the states", "program": "our DFT code", "known_error": "In our tests on 61 crystals, our DFT code and VASP agreed within 0.05 eV on a centre and 1 point on a share nine times in ten, but another choice of orbitals often changes a share by 10 to 60% of itself, and typically moves a centre by 0.1 eV, or by 0.3 for an early metal's d and 0.7 for a metal's p."}, "notes": ["Our DFT code projects the states on free atoms' orbitals, made orthogonal by Löwdin's method, and our own script averages over energy, so counts and shares are approximate.", "A shell's centre is the mean energy of the middle 80% of its filled states, over all its element's atoms, and its marks are the means around their 10% and 90% points. Its count includes its share of the bonds, so a formally empty shell has one too.", "In our tests against measurement (in arXiv:1505.05245 and arXiv:2007.11150), r²SCAN put the d states of Zn and Cd 1.6 to 3.2 eV too high.", "Energies are from the Fermi level, and states are counted down to −12 eV, or −17 for Zn 3d, Sb 5s and Sb 5p. A shell may have gaps between its marks, so its centre is a mean and needn't be a level. Weight in a distant band can pull a mark far out, and the centre too.", "Densities of states are of both spins, and are converged to about 5%, except beside narrow peaks and in dips. Those at the Fermi level are averaged over about 0.1 eV, so beside a steep edge they take in its tail.", "The rest of the states lies in shells that aren't named, such as most elements' outer s, or in no orbital, as between the atoms. Most metals' empty p shells aren't projected on, so their neighbours' counts and shares take in part of that weight.", "The empty d shell of Ca is projected on for the shares, and not for the counts.", "The d shell of Ca is wide enough to take in part of the neighbours' states, so its weight at the Fermi level can be too high.", "These states are calculated without spin–orbit coupling, which would split Sb 5p."], "structure": {"cell": {"a": 4.458, "c": 10.775}, "sites": [["Ca", "2g", 0, 0.5, 0.2458], ["Pd", "1a", 0, 0, 0], ["Pd", "1b", 0.5, 0.5, 0], ["Pd", "2g", 0, 0.5, 0.6247], ["Zn", "1c", 0.5, 0.5, 0.5], ["Sb", "1d", 0, 0, 0.5], ["Sb", "2g", 0, 0.5, 0.8642]], "relaxed_in": "r²SCAN", "starting_structure": "a calculated one from the Alexandria database"}, "values": {"filled_shells": {"Pd 4d": {"electrons_per_atom": 9.4, "centre_eV": -3.43, "lower_mark_eV": -5.0, "upper_mark_eV": -1.8}, "Zn 3d": {"electrons_per_atom": 10.0, "centre_eV": -7.54, "lower_mark_eV": -7.6, "upper_mark_eV": -7.3}, "Sb 5s": {"electrons_per_atom": 1.6, "centre_eV": -10.01, "lower_mark_eV": -10.9, "upper_mark_eV": -4.3}, "Sb 5p": {"electrons_per_atom": 3.9, "centre_eV": -3.42, "lower_mark_eV": -5.5, "upper_mark_eV": -0.6}}, "states_at_the_fermi_level_per_eV_per_atom": 0.41, "mean_states_per_eV_per_atom_in_ranges_from_the_fermi_level": {"−1.5 to 0 eV": 0.5, "−0.3 to 0 eV": 0.4, "0 to 0.3 eV": 0.43, "0 to 1.5 eV": 0.35}, "shares_at_the_fermi_level_percent": {"Sb 5p": 37, "Pd 4d": 27, "Ca 3d": 16, "Sb 5s": 3, "the rest": 16}, "states_at_the_fermi_level_per_eV_per_atom_of_its_element": {"Ca 3d": 0.33, "Pd 4d": 0.28, "Zn 3d": 0.005, "Sb 5s": 0.038, "Sb 5p": 0.51}}, "ground_state": {"method": "r²SCAN", "program": "our DFT code", "energy_above_hull_meV_per_atom": 50, "magnetic_order": "none"}, "notes_on_the_results": {"notes": ["Within 1.5 eV of the Fermi level the density of states, per eV and atom and averaged over about 0.1 eV, is highest (0.64) at −0.85 eV. Within 1.5 eV of the Fermi level it is lowest (0.27) at +1.45 eV."]}, "run_times": {"this_property": ["Our DFT code, r²SCAN single point with density of states, 2 runs (10 atoms, 256 k-points, 1,350-point k-mesh for the density of states): 36 to 39 s each on 16 vCPUs (AMD EPYC).", "Of these, the runs added for the analysis of the shells (methods run: r²SCAN) used 10 vCPU-minutes.", "Of these, the runs added for the analysis of the Fermi level (methods run: r²SCAN) used 9.6 vCPU-minutes.", "A calculation may also rest on runs that weren't added for it."]}}